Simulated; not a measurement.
{"formula": "Ca4PdAgAu2", "space_group": "R-3m", "property": "Bader charges", "method": {"name": "r²SCAN, with Bader's analysis of the density", "program": "our DFT code", "known_error": "In our tests on over 100 crystals, our DFT code's and VASP's mean charges of an element differed by 0.01 e in the median, and by about 0.3 e at most, in perchlorates, where our DFT code's match a calculation with all the electrons."}, "notes": ["A Bader charge is not an oxidation state: in a salt it's usually smaller, and in an alloy it also counts how the atoms share the space.", "Our own script averages the atoms' charges, and gives any maximum of the density on a bond between two like atoms of a non-metal or metalloid to those atoms.", "Electrons between the atoms, as in an electride, count as an atom's unless the density has a maximum there.", "The values leave out spin–orbit coupling."], "structure": {"cell": {"a": 5.097, "c": 24.852}, "sites": [["Ca", "6c", 0, 0, 0.1217], ["Ca", "6c", 0, 0, 0.3719], ["Pd", "3a", 0, 0, 0], ["Ag", "3b", 0, 0, 0.5], ["Au", "6c", 0, 0, 0.2481]], "relaxed_in": "r²SCAN", "starting_structure": "a calculated one from the Alexandria database"}, "values": {"mean_charges_e": {"Ca": 1.36, "Pd": -1.41, "Ag": -1.0, "Au": -1.52}, "mean_basin_volumes_Å3": {"Ca": 14.0, "Pd": 31.3, "Ag": 30.3, "Au": 34.4}}, "ground_state": {"method": "r²SCAN", "program": "our DFT code", "energy_above_hull_meV_per_atom": 38, "magnetic_order": "none"}, "run_times": {"this_property": ["Our DFT code, r²SCAN single point with Bader charges (8 atoms, 500 k-points): 21 s on 4 vCPUs (AMD EPYC)."]}}